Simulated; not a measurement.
{"series": "Light impurities in Pt, between the sites", "what_changes": "the guest", "about": "These values are gathered from the members' own records, and the series may have further members that aren't given here. A pair of members is compared in the methods that have both. The methods disagree on it if two put it in opposite orders, each by more than any stated margin, and it's otherwise too close to tell if one is within that margin. Signs are counted likewise. A percentage is null where the mean size is within the margin. Agreement between methods doesn't show that they're right.", "quantities": [{"quantity": "the static solution energy from the guest's element, in eV", "methods_and_checks": [{"for": ["H"], "about": "Calculated in VASP, in an ideal crystal, at r²SCAN's structures, which began from learned potentials' searches. The other methods are single points. A check against measurements of hydrogen in metals met our marks for the heats of solution, solubilities and vacancies' binding or dissociation energies."}, {"for": ["He"], "about": "Calculated in VASP, in an ideal crystal, at r²SCAN's structures, which began from learned potentials' searches. The other methods are single points. A check against measurements of helium in metals had too few cases for a verdict."}, {"for": ["B", "C", "N", "O"], "about": "Calculated in VASP, in an ideal crystal, at r²SCAN's structures, which began from learned potentials' searches. The other methods are single points. A check against measurements of B, C, N or O in metals missed our marks for the heats of solution."}, {"for": ["F", "P", "S", "Cl", "Ar", "Br", "I"], "about": "Calculated in VASP, in an ideal crystal, at r²SCAN's structures, which began from learned potentials' searches. The other methods are single points. We found no sound measurement for this sort of guest and host, so these values are unchecked."}], "members": [{"member": "H", "note": "The guest's element is taken as H₂ gas. Its own record lists a doubt.", "r²SCAN": 0.52, "r²SCAN+rVV10": 0.53, "RPBE": 0.63}, {"member": "He", "note": "The guest's element is taken as He gas. Its own record lists a doubt.", "r²SCAN": 5.0, "r²SCAN+rVV10": 5.08, "PBEsol": 5.1, "RPBE": 4.99}, {"member": "B", "note": "The guest's element is taken as α-rhombohedral B. Its own record lists a doubt.", "r²SCAN": -0.34, "r²SCAN+rVV10": -0.28, "PBEsol": -0.19, "RPBE": -0.43}, {"member": "C", "note": "The guest's element is taken as diamond, which is not its standard state. Its own record lists a doubt.", "r²SCAN": 1.61, "r²SCAN+rVV10": 1.7, "PBEsol": 1.91, "RPBE": 1.51}, {"member": "N", "note": "The guest's element is taken as N₂ gas. Its own record lists a doubt.", "r²SCAN": 1.97, "r²SCAN+rVV10": 1.93, "PBEsol": 2.0, "RPBE": 2.29}, {"member": "O", "note": "The guest's element is taken as O₂ gas. Its own record lists a doubt.", "r²SCAN": 1.46, "r²SCAN+rVV10": 1.44, "PBEsol": 1.66, "RPBE": 1.79}, {"member": "F", "note": "The guest's element is taken as F₂ gas. Its own record lists a doubt.", "r²SCAN": 2.29, "r²SCAN+rVV10": 2.34, "PBEsol": 2.85, "RPBE": 2.63}, {"member": "P", "note": "The guest's element is taken as P₂ gas, which is not its standard state. Its own record lists a doubt.", "r²SCAN+rVV10": -0.5, "PBEsol": -0.27, "RPBE": -0.24}, {"member": "S", "note": "The guest's element is taken as S₂ gas, which is not its standard state. Its own record lists a doubt.", "r²SCAN": 1.83, "r²SCAN+rVV10": 1.81, "PBEsol": 1.93, "RPBE": 1.95}, {"member": "Cl", "note": "The guest's element is taken as Cl₂ gas. Its own record lists a doubt.", "r²SCAN": 5.26, "r²SCAN+rVV10": 5.25, "PBEsol": 5.43, "RPBE": 5.32}, {"member": "Ar", "note": "The guest's element is taken as Ar gas. In its lowest form the guest has taken a host atom's site, and pushed that atom out. Its own record lists a doubt.", "r²SCAN": 10.51, "r²SCAN+rVV10": 10.71, "PBEsol": 11.16, "RPBE": 10.27}, {"member": "Br", "note": "The guest's element is taken as Br₂ gas, which is not its standard state. Its own record lists a doubt.", "r²SCAN": 6.74, "r²SCAN+rVV10": 6.76, "PBEsol": 6.88, "RPBE": 6.57}, {"member": "I", "note": "The guest's element is taken as I₂ gas, which is not its standard state. Its own record lists a doubt.", "r²SCAN": 7.44, "r²SCAN+rVV10": 7.47, "PBEsol": 7.62, "RPBE": 7.11}]}, {"quantity": "the static migration barrier in the easiest direction, in eV", "methods_and_checks": [{"for": ["H"], "about": "Calculated in VASP, in an ideal crystal, at r²SCAN's structures, which began from learned potentials' searches. The other methods are single points. A check against measurements of hydrogen in metals missed our marks for the activation energies."}, {"for": ["He", "F", "P", "S", "Cl", "Ar", "Br", "I"], "about": "Calculated in VASP, in an ideal crystal, at r²SCAN's structures, which began from learned potentials' searches. The other methods are single points. We found no sound measurement for this sort of guest and host, so these values are unchecked."}, {"for": ["B", "C", "N", "O"], "about": "Calculated in VASP, in an ideal crystal, at r²SCAN's structures, which began from learned potentials' searches. The other methods are single points. A check against measurements of B, C, N or O in metals missed our marks for the diffusivities."}], "members": [{"member": "H", "note": "Its own record lists a doubt.", "r²SCAN": 0.11, "r²SCAN+rVV10": 0.11, "PBEsol": 0.1, "RPBE": 0.08}, {"member": "He", "note": "With vacancies in equilibrium, r²SCAN has only about 10^-23 of the guests as interstitials at 400 °C. Its own record lists a doubt.", "r²SCAN": 0.02, "r²SCAN+rVV10": 0.02, "PBEsol": 0.02, "RPBE": 0.01}, {"member": "B", "note": "Its own record lists a doubt.", "r²SCAN": 1.22, "r²SCAN+rVV10": 1.25, "PBEsol": 1.34, "RPBE": 1.16}, {"member": "C", "note": "Its own record lists a doubt.", "r²SCAN": 1.16, "r²SCAN+rVV10": 1.16, "PBEsol": 1.08, "RPBE": 1.03}, {"member": "N", "note": "Its own record lists a doubt.", "r²SCAN": 1.79, "r²SCAN+rVV10": 1.82, "PBEsol": 1.76, "RPBE": 1.6}, {"member": "O", "note": "With vacancies in equilibrium, r²SCAN has only about 10^-4 of the guests as interstitials at 400 °C. Its own record lists a doubt.", "r²SCAN": 1.66, "r²SCAN+rVV10": 1.67, "PBEsol": 1.58, "RPBE": 1.45}, {"member": "F", "note": "With vacancies in equilibrium, r²SCAN has only about 10^-16 of the guests as interstitials at 400 °C. Its own record lists a doubt.", "r²SCAN": 0.7, "r²SCAN+rVV10": 0.71, "PBEsol": 0.73, "RPBE": 0.62}, {"member": "P", "note": "With vacancies in equilibrium, r²SCAN has only about 10^-5 of the guests as interstitials at 400 °C. Its own record lists a doubt.", "r²SCAN": 1.12, "r²SCAN+rVV10": 1.14, "PBEsol": 1.15, "RPBE": 1.03}, {"member": "S", "note": "With vacancies in equilibrium, r²SCAN has only about 10^-11 of the guests as interstitials at 400 °C. Its own record lists a doubt.", "r²SCAN": 0.96, "r²SCAN+rVV10": 0.96, "PBEsol": 0.9}, {"member": "Cl", "note": "With vacancies in equilibrium, r²SCAN has only about 10^-22 of the guests as interstitials at 400 °C. Its own record lists a doubt.", "r²SCAN": 1.01, "r²SCAN+rVV10": 1.02, "PBEsol": 0.95, "RPBE": 0.88}, {"member": "Ar", "note": "In its lowest form the guest has taken a host atom's site, and pushed that atom out. With vacancies in equilibrium, r²SCAN has only about 10^-35 of the guests as interstitials at 400 °C. Its own record lists a doubt.", "r²SCAN+rVV10": 0.72, "PBEsol": 0.49, "RPBE": 0.91}, {"member": "Br", "note": "With vacancies in equilibrium, r²SCAN has only about 10^-31 of the guests as interstitials at 400 °C. Its own record lists a doubt.", "r²SCAN": 0.48, "r²SCAN+rVV10": 0.5, "PBEsol": 0.52, "RPBE": 0.44}, {"member": "I", "note": "With vacancies in equilibrium, r²SCAN has only about 10^-37 of the guests as interstitials at 400 °C. Its own record lists a doubt.", "r²SCAN": 0.49, "r²SCAN+rVV10": 0.52, "PBEsol": 0.62, "RPBE": 0.51}]}, {"quantity": "log₁₀ of a lone interstitial's diffusivity in m²/s, in the fastest direction at 400 °C, by transition-state theory with the guest's own vibrations", "methods_and_checks": [{"for": ["H"], "about": "Calculated in VASP, in an ideal crystal, at r²SCAN's structures, which began from learned potentials' searches. The other methods are single points. A check against measurements of hydrogen in metals missed our marks for the activation energies."}, {"for": ["He", "F", "P", "S", "Cl", "Ar", "Br", "I"], "about": "Calculated in VASP, in an ideal crystal, at r²SCAN's structures, which began from learned potentials' searches. The other methods are single points. We found no sound measurement for this sort of guest and host, so these values are unchecked."}, {"for": ["B", "C", "N", "O"], "about": "Calculated in VASP, in an ideal crystal, at r²SCAN's structures, which began from learned potentials' searches. The other methods are single points. A check against measurements of B, C, N or O in metals missed our marks for the diffusivities."}], "members": [{"member": "H", "note": "Its own record lists a doubt.", "r²SCAN": -7.6, "r²SCAN+rVV10": -7.6, "PBEsol": -8.0, "RPBE": -7.6}, {"member": "He", "note": "With vacancies in equilibrium, r²SCAN has only about 10^-23 of the guests as interstitials at 400 °C. Its own record lists a doubt.", "r²SCAN": -6.9, "r²SCAN+rVV10": -6.9, "PBEsol": -6.9, "RPBE": -6.9}, {"member": "B", "note": "Its own record lists a doubt.", "r²SCAN": -15.2, "r²SCAN+rVV10": -15.5, "PBEsol": -16.2, "RPBE": -14.8}, {"member": "C", "note": "Its own record lists a doubt.", "r²SCAN": -14.8, "r²SCAN+rVV10": -14.8, "PBEsol": -14.2, "RPBE": -13.9}, {"member": "N", "note": "Its own record lists a doubt.", "r²SCAN": -19.5, "r²SCAN+rVV10": -19.7, "PBEsol": -19.3, "RPBE": -18.1}, {"member": "O", "note": "With vacancies in equilibrium, r²SCAN has only about 10^-4 of the guests as interstitials at 400 °C. Its own record lists a doubt.", "r²SCAN": -18.3, "r²SCAN+rVV10": -18.3, "PBEsol": -17.7, "RPBE": -16.7}, {"member": "F", "note": "With vacancies in equilibrium, r²SCAN has only about 10^-16 of the guests as interstitials at 400 °C. Its own record lists a doubt.", "r²SCAN": -11.5, "r²SCAN+rVV10": -11.6, "PBEsol": -11.7, "RPBE": -10.9}, {"member": "P", "note": "With vacancies in equilibrium, r²SCAN has only about 10^-5 of the guests as interstitials at 400 °C. Its own record lists a doubt.", "r²SCAN": -14.5, "r²SCAN+rVV10": -14.7, "PBEsol": -14.8}, {"member": "S", "note": "With vacancies in equilibrium, r²SCAN has only about 10^-11 of the guests as interstitials at 400 °C. Its own record lists a doubt.", "r²SCAN": -13.5, "r²SCAN+rVV10": -13.5, "PBEsol": -13.1, "RPBE": -12.7}, {"member": "Cl", "note": "With vacancies in equilibrium, r²SCAN has only about 10^-22 of the guests as interstitials at 400 °C. Its own record lists a doubt.", "r²SCAN+rVV10": -13.9, "PBEsol": -13.4, "RPBE": -12.8}, {"member": "Ar", "note": "In its lowest form the guest has taken a host atom's site, and pushed that atom out. With vacancies in equilibrium, r²SCAN has only about 10^-35 of the guests as interstitials at 400 °C. Its own record lists a doubt.", "r²SCAN+rVV10": -12.9, "PBEsol": -10.8, "RPBE": -14.3}, {"member": "Br", "note": "With vacancies in equilibrium, r²SCAN has only about 10^-31 of the guests as interstitials at 400 °C. Its own record lists a doubt.", "r²SCAN+rVV10": -10.1, "PBEsol": -10.3, "RPBE": -9.6}, {"member": "I", "note": "With vacancies in equilibrium, r²SCAN has only about 10^-37 of the guests as interstitials at 400 °C. Its own record lists a doubt.", "r²SCAN": -9.9, "r²SCAN+rVV10": -10.1, "PBEsol": -10.8}]}]}